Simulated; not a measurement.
{"formula": "LuPtBi", "space_group": "F-43m", "property": "relaxed structure and ground state", "method": {"name": "vdW-DF2", "program": "VASP 6.6.1", "in_general": "The crystal is relaxed with density functional theory in VASP, a plane-wave PAW code, using vdW-DF2, a nonlocal van der Waals functional, with spin. DFT starts from a learned potential's guess (PET-MAD or PET-OMat) where that lies near the starting structure, and from the starting structure too where the guess goes far. A few collinear magnetic orders are tried wherever a moment survives, and the relaxation keeps the starting symmetry unless such an order lowers it. All this is at 0 K, for perfectly ordered crystals, without zero-point energy, spin–orbit coupling or a Hubbard U. VASP gives the energies, forces and stresses, and our own optimiser moves the atoms and the cell, with the stress corrected for the finite cutoff."}, "structure": {"cell": {"a": 6.882}, "sites": [["Lu", "4a", 0, 0, 0], ["Pt", "4c", 0.25, 0.25, 0.25], ["Bi", "4b", 0.5, 0.5, 0.5]], "relaxed_in": "vdW-DF2", "starting_structure": "a calculated one from the Materials Project", "before_relaxation": {"space_group": "F-43m", "cell": {"a": 6.612}, "sites": [["Lu", "4a", 0, 0, 0], ["Pt", "4c", 0.25, 0.25, 0.25], ["Bi", "4b", 0.5, 0.5, 0.5]]}}, "values": {"volume_Å3_per_atom": 27.17, "density_g_per_cm3": 11.8, "formation_energy_eV_per_atom": -0.921, "band_gap_eV": 0.0, "magnetic_order": "none"}, "notes_on_the_results": {"notes": ["Relaxed LuPtBi: space group F-43m, 3 atoms in the primitive cell, 27.17 Å³ per atom, 11.80 g/cm³", "Neighbours: Lu has 4 Pt at 2.98 Å and 6 Bi at 3.44 Å. Pt has 4 Lu at 2.98 Å and 4 Bi at 2.98 Å. Bi has 4 Pt at 2.98 Å and 6 Lu at 3.44 Å.", "Formation energy: −0.921 eV per atom, from hcp Lu (space group P6_3/mmc), fcc Pt (space group Fm-3m) and rhombohedral Bi (space group R-3m).", "Magnetism: no moments. No lower state came from starting with parallel spins.", "Band gap (vdW-DF2): none, as the valence and conduction bands overlap, by at least 0.39 eV. The density of states at the Fermi level, averaged over about 0.1 eV, is 0.10 per eV per atom."]}, "run_times": {"this_calculation": ["VASP, vdW-DF2 single point, 3 runs (3 atoms, light settings): from 16 s (7×7×7 k-mesh) to 33 s (4×4×4 k-mesh, spin-polarised) on 16 vCPUs, summing to 80 s.", "The learned potential PET-OMat, finite-difference Hessian to precondition DFT's relaxation, 2 runs (3 atoms): 7 to 8 s each on 4 vCPUs (AMD EPYC).", "VASP, vdW-DF2 relaxation, 2 runs (3 atoms, 3 steps): 51 s (6×6×6 k-mesh) and 1.9 min (11×11×11 k-mesh) on 16 vCPUs (Intel Xeon).", "VASP, vdW-DF2 single point with band energies (3 atoms, 8×8×8 k-mesh, bands at 258 k-points): 2.1 min on 16 vCPUs (AMD EPYC).", "Together these used 1.7 vCPU-hours."]}}